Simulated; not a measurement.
{"formula": "Bi2MgO4", "space_group": "C2/m", "property": "point defect", "of": {"defect": "Li on Mg's site"}, "method": {"name": "HSE06 supercell at one k-point, with the atoms held where r²SCAN left them after a search in PBEsol, and corrected for its size", "program": "VASP 6.6.1, with our DFT code for the band gap and the permittivities, and pydefect 0.10.1 for the correction", "known_error": "Only two deep acceptors' levels were checked, which were 0.06 and 0.13 eV deeper than measured; it binds localised holes less deeply than our study in r²SCAN, by up to 2 eV in the widest gaps."}, "notes": ["Charges from +1 to −1 were calculated, in a supercell of 56 atoms whose images lie 9.5 Å apart. There, at one mean-value k-point, away from Γ, VASP relaxed nine defect structures with PBEsol, and then, with r²SCAN, the best at each charge that the defect held. A relaxation stops, often at its first step in the second functional, once it is predicted to gain under 4 meV more in the first or 8 meV in the second, and that gain is counted. One that runs out of steps may have up to 50 meV left. The size correction (after Kumagai and Oba) uses a static permittivity of 8 to 42 by axis.", "This Li has no valence electron left to give once the defect's charge is −1, so at +1 the further holes are on the host's atoms. Only the nearest neighbours are listed, so longer bonds may be left out.", "In such a compound of Bi, HSE06's gap may be too wide as well as too narrow, and the levels' depths err with it."], "caution": "Some of these results are doubtful; see the notes after them.", "values": {"host_band_gap_eV": 3.23, "stable_charges": [1, -1], "further_charges_may_be_stable": true, "transition_levels": [{"charges": "+1/-1", "above_valence_band_eV": 0.43, "below_conduction_band_eV": 2.8}]}, "structure": {"cell": {"a": 10.306, "b": 3.365, "c": 6.701, "beta": 115.17}, "sites": [["Bi", "4i", 0.2051, 0, 0.2265], ["Mg", "2c", 0, 0, 0.5], ["O", "4i", 0.1679, 0, 0.8056], ["O", "4i", 0.3779, 0, 0.5502]], "relaxed_in": "r²SCAN", "starting_structure": "a calculated one from the Materials Project"}, "ground_state": {"method": "r²SCAN", "program": "our DFT code", "energy_above_hull_meV_per_atom": 49, "magnetic_order": "none"}, "notes_on_the_results": {"notes": ["VASP then ran HSE06 on three of the defect's structures and on the perfect cell, with the atoms held. Those are the states that were stable in r²SCAN or might become so, and the hybrid hasn't tested any other charge. The valence-band top is the perfect cell's highest level, moved by r²SCAN's step from its k-point to the true top, and the gap of 3.2 eV is HSE06's by our DFT code. These values leave out spin–orbit coupling, which narrows the ground state's gap by 0.08 eV.", "As the Fermi level rises through the gap, the defect's charge goes from +1 to −1. (+1/−1) lies 0.43 eV above the valence-band top and 2.80 eV below the conduction-band bottom. It takes more than one electron at once, but there the charge 0 lies 0.08 eV higher, so near that a negative U isn't shown.", "Counting from the valence-band top, the study from r²SCAN's energies, in the same gap, has (+1/0) unsettled at 0.02 eV; (0/−1) at 0.59 eV. That study's energy at a charge of 0 isn't plain r²SCAN's, whose self-interaction tends to spread a carrier. The trapped hole's energy is taken from its orbital, as calculated in the same structure without that carrier.", "At a charge of −1, it has 6 O at 2.02 to 2.38 Å, where Mg had 6 O at 2.04 to 2.21 Å. At a charge of +1, it has 5 O at 1.92 to 2.13 Å, where Mg had 6 O at 2.04 to 2.21 Å (of which 1 O is now 2.84 Å away), and lies 0.5 Å off the site, and two O have formed a bond of 1.53 Å.", "With self-interaction taken out, the study in r²SCAN traps a hole 0.59 eV from the valence-band top, at a charge of 0. Methods can differ by half an eV or more on such a carrier, even on one structure.", "The remaining notes are on the crystal's structure and ground state.", "The crystal's relaxation began in space group C2/m with 14 atoms in the primitive cell, and ended within 0.03 Å of a smaller cell in that group.", "Another structure of this formula, one built by analogy with a form of MgSb₂O₄, in space group P4_2/mbc, lies 39 meV per atom below the crystal.", "Without spin–orbit coupling, a wide gap in r²SCAN of an oxide of Bi is typically within about 10% of the measured edge of absorption."]}, "run_times": {"this_property": ["Our DFT code, r²SCAN single point, 2 runs (7 atoms): 7 s (108 k-points) and 19 s (450 k-points) on 4 vCPUs.", "Our DFT code, HSE06 single point with band energies (7 atoms, 108 k-points, bands at 3 k-points): 45 s on 16 vCPUs (Intel Xeon).", "Our DFT code, r²SCAN single point with band energies (7 atoms, 225 k-points, bands at 4 k-points): 9 s on 4 vCPUs (Intel Xeon Platinum 8488C).", "Our DFT code, r²SCAN DFPT Γ-point phonons, permittivity and Born charges with their ground state (7 atoms, 108 k-points, further k-points of its own for the field's response): 13 s on 16 vCPUs (AMD EPYC).", "pydefect, finite-size charge corrections, 17 runs: 2 to 6 s each on 4 vCPUs, summing to 49 s.", "Its runs, timed or not, include those on the perfect crystal, and the semilocal search for the defect's structures."]}}